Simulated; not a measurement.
{"formula": "Ba5CaAu4", "space_group": "C2/m", "property": "orbital make-up of the electronic states", "method": {"name": "r²SCAN, with Löwdin's projections of the states", "program": "our DFT code", "known_error": "In our tests on 61 crystals, our DFT code and VASP agreed within 0.05 eV on a centre and 1 point on a share nine times in ten, but another choice of orbitals often changes a share by 10 to 60% of itself, and typically moves a centre by 0.1 eV, or by 0.3 for an early metal's d and 0.7 for a metal's p."}, "notes": ["Our DFT code projects the states on free atoms' orbitals, made orthogonal by Löwdin's method, and our own script averages over energy, so counts and shares are approximate.", "A shell's centre is the mean energy of the middle 80% of its filled states, over all its element's atoms, and its marks are the means around their 10% and 90% points. Its count includes its share of the bonds, so a formally empty shell has one too.", "Energies are from the Fermi level, and states are counted down to −12 eV, or −17 for Ba 5p. A shell may have gaps between its marks, so its centre is a mean and needn't be a level. Weight in a distant band can pull a mark far out, and the centre too.", "Densities of states are of both spins, and are converged to about 5%, except beside narrow peaks and in dips. Those at the Fermi level are averaged over about 0.1 eV, so beside a steep edge they take in its tail.", "The rest of the states lies in shells that aren't named, such as most elements' outer s, or in no orbital, as between the atoms. Most metals' empty p shells aren't projected on, so their neighbours' counts and shares take in part of that weight.", "The empty d shells of Ba and Ca are projected on for the shares, and not for the counts.", "The d shells of Ba and Ca are wide enough to take in part of the neighbours' states, so their weight at the Fermi level can be too high.", "These states are calculated without spin–orbit coupling, which would split Au 5d and Ba 5p."], "values": {"filled_shells": {"Ba 5p": {"electrons_per_atom": 6.0, "centre_eV": -14.52, "lower_mark_eV": -14.7, "upper_mark_eV": -14.4}, "Au 5d": {"electrons_per_atom": 9.9, "centre_eV": -4.83, "lower_mark_eV": -5.1, "upper_mark_eV": -4.6}}, "states_at_the_fermi_level_per_eV_per_atom": 0.65, "mean_states_per_eV_per_atom_in_ranges_from_the_fermi_level": {"−1.5 to 0 eV": 0.53, "−0.3 to 0 eV": 0.6, "0 to 0.3 eV": 1.07, "0 to 1.5 eV": 1.27}, "shares_at_the_fermi_level_percent": {"Ba 5d": 59, "Ca 3d": 5, "Au 5d": 1, "the rest": 35}, "states_at_the_fermi_level_per_eV_per_atom_of_its_element": {"Ba 5d": 0.77, "Ca 3d": 0.3, "Au 5d": 0.023}}, "structure": {"cell": {"a": 20.142, "b": 4.647, "c": 9.174, "beta": 103.82}, "sites": [["Ba", "2a", 0, 0, 0], ["Ba", "4i", 0.3332, 0, 0.6548], ["Ba", "4i", 0.339, 0, 0.1765], ["Ca", "2c", 0, 0, 0.5], ["Au", "4i", 0.1609, 0, 0.585], ["Au", "4i", 0.4982, 0, 0.7314]], "relaxed_in": "r²SCAN", "starting_structure": "a calculated one from the Alexandria database"}, "ground_state": {"method": "r²SCAN", "program": "our DFT code", "energy_above_hull_meV_per_atom": 57, "magnetic_order": "none"}, "notes_on_the_results": {"notes": ["Within 1.5 eV of the Fermi level the density of states, per eV and atom and averaged over about 0.1 eV, is highest (1.77) at +1.05 eV. Within 1.5 eV of the Fermi level it is lowest (0.19) at the lower end of that range."]}, "run_times": {"this_property": ["Our DFT code, r²SCAN single point with density of states, 2 runs (10 atoms, 256 k-points, 1,800-point k-mesh for the density of states): 1.7 to 1.8 min each on 16 vCPUs (AMD EPYC).", "Of these, the runs added for the analysis of the shells (methods run: r²SCAN) used 27 vCPU-minutes.", "Of these, the runs added for the analysis of the Fermi level (methods run: r²SCAN) used 28 vCPU-minutes.", "A calculation may also rest on runs that weren't added for it."]}}